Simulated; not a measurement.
{"formula": "Sr3AuI3", "space_group": "P2_1/m", "property": "Bader charges", "method": {"name": "r²SCAN+rVV10, with Bader's analysis of the density", "program": "our DFT code", "known_error": "In our tests on over 100 crystals, our DFT code's and VASP's mean charges of an element differed by 0.01 e in the median, and by about 0.3 e at most, in perchlorates, where our DFT code's match a calculation with all the electrons."}, "notes": ["Sites are numbered by element in the order of the structure's list, and are given only where an element's atoms differ by 0.05 e or more.", "A Bader charge is not an oxidation state: in a salt it's usually smaller, and in an alloy it also counts how the atoms share the space.", "Our own script averages the atoms' charges, and gives any maximum of the density on a bond between two like atoms of a non-metal or metalloid to those atoms.", "Electrons between the atoms, as in an electride, count as an atom's unless the density has a maximum there.", "The values leave out spin–orbit coupling.", "The remaining notes are on the crystal's structure and ground state.", "The ground state's two gaps alone don't show whether spin–orbit coupling has inverted the bands."], "caution": "The crystal's structure or ground state is in some doubt; see the notes after the results.", "structure": {"cell": {"a": 9.436, "b": 4.552, "c": 13.029, "beta": 93.74}, "sites": [["Sr", "2e", 0.1077, 0.25, 0.3858], ["Sr", "2e", 0.1371, 0.25, 0.8652], ["Sr", "2e", 0.6611, 0.25, 0.3708], ["Au", "2e", 0.1171, 0.25, 0.6243], ["I", "2e", 0.1245, 0.25, 0.1217], ["I", "2e", 0.6078, 0.25, 0.6312], ["I", "2e", 0.6155, 0.25, 0.1176]], "relaxed_in": "r²SCAN+rVV10", "starting_structure": "a calculated one from the Alexandria database"}, "values": {"mean_charges_e": {"Sr": 1.43, "Au": -1.84, "I": -0.82}, "charges_of_unlike_sites_e": {"Sr1": 1.37, "Sr2": 1.5, "Sr3": 1.44, "I1": -0.82, "I2": -0.86, "I3": -0.78}, "mean_basin_volumes_Å3": {"Sr": 21.2, "Au": 47.2, "I": 55.1}}, "ground_state": {"method": "r²SCAN+rVV10", "program": "our DFT code", "energy_above_hull_meV_per_atom": 33, "magnetic_order": "none"}, "notes_on_the_results": {"notes": ["The remaining notes are on the crystal's structure and ground state.", "The ground state's bands, in r²SCAN+rVV10, touch or overlap only slightly, and that functional can close a real gap."]}, "run_times": {"this_property": ["Our DFT code, r²SCAN+rVV10 single point with Bader charges (14 atoms, 168 k-points): 48 s on 16 vCPUs (Intel Xeon)."]}}